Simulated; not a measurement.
{"formula": "TaRhIrAl", "space_group": "I-4m2", "property": "optical response and colour of a metal", "method": {"name": "r²SCAN", "program": "dft", "known_error": "In our tests on 21 metals, its reflectance near 633 nm missed the measured one by 4 percentage points in the median, but by 19 to 28 in copper, TiN and AuAl₂, and in an earlier test by 38 in VN."}, "notes": ["The spectrum is that of independent particles, without local fields or spin–orbit coupling. The free electrons' damping isn't calculated, but taken as 0.1 eV. The transitions between bands are smeared by 0.1 eV, and their lifetimes, which would smooth peaks and dips, are left out.", "A reflectance is a flat surface's at normal incidence, and the colour is that of its mirror reflection in daylight. They and ε are means over polarisations. The film is free-standing and has that mean ε, and the sunlight is AM1.5G. The sphere is far smaller than the wavelength, and a value for a range is a mean over photon energy. The dip is the lowest clear local minimum from 390 to 750 nm, and its place is only rough.", "The lowest plasmon is taken as the first energy at which ε₁ rises through zero with an ε₂ under 2, or under 5 if that zero is sharp. The strongest peak of energy loss can lie far higher. Over 8 eV ε₁ often grazes zero, so the plasmon can be many eV wide, and another zero could have counted. Its energy hasn't been tested against measurement."], "values": {"unscreened_plasma_energy_of_free_electrons_eV": 3.11, "least_unscreened_plasma_energy_over_polarisations_eV": 2.22, "polarisation_of_plasmon_and_onset": "along c", "lowest_plasmon_eV": 22.49, "interband_onset_eV": null, "reflectance_percent": {"450 nm": 51, "550 nm": 49, "633 nm": 51, "650 nm": 51}, "permittivity_at_633_nm": {"ε1": 14, "ε2": 19}, "dip_in_reflectance": {"wavelength_nm": 570, "reflectance_percent": 49}, "interband_ε2": {"0.5 eV": 34, "0.75 eV": 24, "1 eV": 24, "1.25 eV": 25, "1.5 eV": 22, "2 eV": 19, "3 eV": 25, "5 eV": 15}, "colour_CIELAB": {"L*": 76, "a*": 1, "b*": -2, "C*": 2}, "sunlight_absorbed_by_an_opaque_piece_percent": 48, "daylight_through_a_10_nm_film_percent": 19, "width_of_hyperbolic_range_eV": 0.0, "absorption_of_a_small_sphere_in_water_um2_per_um3": {"400 to 700 nm": 8.2, "700 to 1350 nm": 3.4}, "mean_interband_ε2_from_800_to_2500_nm": 25}, "structure": {"cell": {"a": 4.053, "c": 7.232}, "sites": [["Ta", "2a", 0, 0, 0], ["Rh", "2c", 0, 0.5, 0.25], ["Ir", "2d", 0, 0.5, 0.75], ["Al", "2b", 0, 0, 0.5]], "relaxed_in": "r²SCAN", "starting_structure": "a calculated one from the Alexandria database"}, "ground_state": {"method": "r²SCAN", "program": "dft", "energy_above_hull_meV_per_atom": 65, "magnetic_order": "none"}, "notes_on_the_results": {"notes": ["The free electrons' plasma energy is 3.11 eV (2.2 across c and 4.4 along c). The plasmon is given for light polarised along c, where the crystal conducts best. That polarisation's ε₁ first rises through zero at 0.88 eV, but with an ε₂ of 31 that is too damped to count as a plasmon. The lowest zero that is sharp, or has little loss, is the plasmon at 22.49 eV.", "Up to 8 eV, the mean ε₂ of the transitions between bands has local peaks of 34 at 0.5 eV and 25 at 3.1 eV. For light polarised along c, the ε₂ of the transitions between bands is already over 1 at 0.3 eV, the lowest energy that is looked at, so no onset is given. A clear window, in which it stays under 1 just above the plasmon, is looked for only where the plasmon lies under 5 eV.", "The absorption of a small sphere of it in water has no strong, clear peak between 0.5 and 5 eV, but rises to 36 μm² per μm³ by 5 eV. The sphere's plasmon needs ε₁ near −3.5 and a small ε₂.", "From 3.21 eV to 3.98 eV, ε₁ is negative for one polarisation and positive for another, and that is the widest of several such stretches. But to count as hyperbolic it has to be larger in size than ε₂ in both, and no such range is 0.05 eV wide. Within that stretch it comes nearest at 3.40 eV, where ε is −4.4 + 21i across c and 11 + 17i along c."]}, "run_times": {"this_property": ["r²SCAN single point with independent-particle optics (4 atoms, 972 k-points, 486-point k-mesh for the optics, 60 bands, k·p interpolation between the k-points): 57 s on 4 vCPUs (Intel Xeon)."]}}